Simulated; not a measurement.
{"material": "CuPd(110) on SnO₂(100) (rutile structure)", "family": "metal films on oxides and halides", "design": {"metal": "CuPd(110)", "substrate": "SnO2(100)"}, "interface": "CuPd(110) on SnO₂(100) (rutile structure)", "metal_structure": "caesium chloride", "model": "A clean film on a clean face, at 0 K. It is strained to a common cell with at least six of its atoms to a layer, and never to a smaller one or a multiple of that, even where the two lattices match, so it usually meets the face at many different sites. The work of adhesion is the work to part them, or twice the metal's surface energy if that is less. The contact angle follows from it by the Young–Dupré equation.", "method": "r²SCAN+rVV10 with PAW at 450 eV, in the DFT code. The learned potential PET-MAD searched for the face's reconstruction and the film's placing, and DFT relaxed the lowest that it found, with the ceramic's lower half held and the film's outer layers rigid. There is no dipole correction. Each material's crystal and surface energy, and an insulator's band edges, were calculated once beforehand, and aren't among this design's timed runs.", "check_against_measurements": {"summary": "The work of adhesion was compared with published wetting, mostly read at second hand (Harding 1970, Ogino 1973, Li 1992, Gladkikh 2015, and others). Nearly all is of liquid drops, whose works were divided by 0.78, the median ratio of the liquids' measured tensions to the calculated surface energies. On 46 pairs, changes were 0.73 J/m² off, against 0.84 for predicting none, but changes of substrate alone were no better than predicting none, and Fe, Co and Ni on silica came out about 1 J/m² too low. So the least change is supported only for a change of metal. A single contact angle, fitted to all pairs, does better, at 0.60. Pairs that reacted in the laboratory were left out, though some are allowed here, such as Ti on MgO. The angle was not scored, and the height and the barrier are unchecked. Three pairs that were found later, on Y₂O₃ and BaTiO₃, were missed by 0.4 to 0.6 J/m², and leave those figures nearly as they are. Only 16 of the listed crystals were compared, so the rest are unchecked, as are films of Sb, Bi and compounds.", "properties": {"work of adhesion": {"bar": "missed, with an error in a change of 0.73 J/m² where at most 0.45 was allowed, and 73% of signs right where 80% were needed", "least_change_taken_as_resolved": "0.8 J/m²"}}, "failed": {"a work of adhesion's change between two substrates": "an error in a change of 0.68 J/m², against a bar of 0.45 and 0.60 for predicting no change"}}, "warnings": ["A barrier below about 1 eV may be no barrier at all, since r²SCAN's Fermi level stops near its own conduction edge, which lies up to 0.8 eV below HSE06's.", "The film is perfectly ordered, and none of its elements is let gather at a face. Its contact angle is only formal."], "caution": "Some of these results are doubtful; see the notes after them.", "work_of_adhesion_J_per_m2": 1.37, "work_to_part_J_per_m2": 1.37, "work_to_part_before_sides_relax_J_per_m2": 1.91, "work_to_part_by_PET_MAD_J_per_m2": 0.94, "given_back_as_sides_relax_J_per_m2": {"film": 0.05, "ceramic": 0.49}, "contact_angle_degrees": 107, "metal_surface_energy_J_per_m2": 1.95, "ceramic_surface_energy_mean_of_both_faces_J_per_m2": 1.69, "first_layer_above_highest_ceramic_atom_angstrom": 1.56, "first_layer_to_nearest_ceramic_atom": {"Cu–O": {"least_angstrom": 1.91, "mean_angstrom": 2.23, "film_atoms": 6, "film_atoms_near_the_least": 4, "near_means_within_angstrom": 0.35}, "Cu–Sn": {"least_angstrom": 2.67, "mean_angstrom": 3.05, "film_atoms": 6, "film_atoms_near_the_least": 3, "near_means_within_angstrom": 0.35}, "Pd–O": {"least_angstrom": 2.14, "mean_angstrom": 2.44, "film_atoms": 6, "film_atoms_near_the_least": 4, "near_means_within_angstrom": 0.35}, "Pd–Sn": {"least_angstrom": 2.7, "mean_angstrom": 3.04, "film_atoms": 6, "film_atoms_near_the_least": 3, "near_means_within_angstrom": 0.35}}, "in_the_top_angstrom_of_a_cell_of_the_bare_face": "1 O", "area_angstrom2": 75.9, "film_principal_strains": [0.0559, -0.0373], "angle_as_laid_between_film_shortest_in_plane_bond_and_face_shortest_repeat_degrees": 0.0, "k_mesh": [5, 2, 1], "electron_barrier_with_HSE06_edges_eV": -0.13, "ceramic_HSE06_gap_on_its_mesh_eV": 2.92, "barrier_range_over_the_middle_atoms_eV": 0.22, "barrier_definition": "The bulk's HSE06 conduction edge, lined up on the electrostatic potential at the slab's middle atoms, less the slab's r²SCAN+rVV10 Fermi level. The range is the span of those atoms' line-ups. That span is between single sites of a thin, relaxed slab, and isn't the mean's error. In 173 test designs the innermost atoms alone moved the mean by at most about 0.25 eV.", "bulk_HSE06_and_r2SCAN_edges_seconds_on_16_CPUs": 33, "crystals": ["CuPd is indexed in Pm-3m, with a = 2.966 Å, as DFT relaxed it. It started from the Crystallography Open Database's entry 9008813, which PET-MAD relaxed first."], "structure_relaxed_by_PET_MAD": {"cell_angstrom": [[-4.746, 3.197, 0.0], [-9.492, -9.592, 0.0], [0.0, 0.0, 28.258]], "elements": ["O", "O", "O", "O", "O", "Sn", "Sn", "Sn", "Sn", "Sn", "O", "O", "O", "O", "O", "O", "O", "O", "O", "O", "Sn", "Sn", "Sn", "Sn", "Sn", "O", "O", "O", "O", "O", "O", "O", "O", "O", "O", "Sn", "Sn", "Sn", "Sn", "Sn", "O", "O", "O", "O", "O", "O", "O", "O", "O", "O", "Sn", "Sn", "Sn", "Sn", "Sn", "O", "O", "O", "O", "O", "Pd", "Pd", "Pd", "Pd", "Pd", "Pd", "Cu", "Cu", "Cu", "Cu", "Cu", "Cu", "Pd", "Pd", "Pd", "Pd", "Pd", "Pd", "Cu", "Cu", "Cu", "Cu", "Cu", "Cu", "Pd", "Pd", "Pd", "Pd", "Pd", "Pd", "Cu", "Cu", "Cu", "Cu", "Cu", "Cu", "Pd", "Pd", "Pd", "Pd", "Pd", "Pd", "Cu", "Cu", "Cu", "Cu", "Cu", "Cu"], "positions_angstrom": [[-8.82, -7.993, 5.5], [-8.82, -1.598, 5.5], [-8.82, -4.796, 5.5], [-4.074, 1.599, 5.5], [-4.074, -1.598, 5.5], [-9.429, -6.394, 6.531], [-4.683, -3.197, 6.531], [-9.429, -3.197, 6.531], [-14.175, -6.394, 6.531], [-4.683, 0.0, 6.531], [-10.537, -4.796, 7.392], [-5.791, -1.598, 7.392], [-5.791, -4.796, 7.392], [-10.537, -7.993, 7.392], [-5.791, 1.599, 7.392], [-12.835, -6.395, 8.046], [-8.089, -3.197, 8.046], [-8.089, -6.395, 8.046], [-3.343, 0.0, 8.046], [-3.343, -3.197, 8.046], [-11.866, -4.796, 8.936], [-7.12, -1.599, 8.936], [-7.12, -4.796, 8.936], [-2.374, 1.599, 8.936], [-2.374, -1.599, 8.936], [-10.943, -6.395, 9.857], [-6.197, -3.197, 9.857], [-10.943, -3.197, 9.857], [-1.451, -0.0, 9.857], [-6.197, -0.0, 9.857], [-8.533, -7.979, 10.447], [-8.536, -1.594, 10.468], [-8.545, -4.786, 10.458], [-3.771, 1.574, 10.48], [-3.789, -1.604, 10.478], [-9.488, -6.375, 11.318], [-4.777, -3.202, 11.351], [-9.511, -3.203, 11.345], [0.014, 0.002, 11.272], [-4.796, -0.02, 11.31], [-10.49, -4.834, 12.26], [-5.736, -1.574, 12.269], [-5.752, -4.812, 12.171], [-10.442, -7.998, 12.176], [-5.7, 1.621, 12.221], [-12.922, -6.382, 12.881], [-8.123, -3.213, 12.899], [-8.151, -6.39, 12.923], [-3.472, -0.011, 12.917], [-3.36, -3.195, 12.9], [-11.868, -4.781, 13.795], [-7.118, -1.628, 13.813], [-7.06, -4.801, 13.733], [-11.874, -7.998, 13.55], [-2.348, -1.578, 13.67], [-11.155, -6.538, 14.75], [-5.91, -3.24, 14.421], [-5.966, -6.388, 14.502], [-1.54, 0.086, 14.653], [-6.308, 0.124, 14.839], [-14.744, -2.688, 16.503], [-12.468, -4.237, 16.397], [-14.731, -8.047, 16.526], [-17.247, -11.714, 16.399], [-17.174, -6.422, 16.468], [-19.604, -10.084, 16.411], [-10.046, -3.223, 16.311], [-12.492, -1.533, 16.38], [-14.711, -5.418, 16.331], [-17.205, -9.045, 16.388], [-12.434, -6.85, 16.404], [-19.51, -7.462, 16.416], [-9.102, -4.272, 18.517], [-11.46, -2.683, 18.522], [-13.811, -6.449, 18.532], [-16.199, -10.172, 18.547], [-16.169, -4.822, 18.528], [-18.558, -8.58, 18.523], [-11.476, -5.378, 18.535], [-13.819, -3.82, 18.561], [-16.206, -7.534, 18.56], [-18.618, -11.23, 18.505], [-18.544, -5.976, 18.557], [-20.965, -9.654, 18.535], [-14.822, -2.706, 20.66], [-12.449, -4.305, 20.66], [-14.822, -8.035, 20.66], [-17.195, -11.765, 20.66], [-17.195, -6.436, 20.66], [-19.568, -10.167, 20.66], [-10.076, -3.239, 20.66], [-12.449, -1.64, 20.66], [-14.822, -5.37, 20.66], [-17.195, -9.101, 20.66], [-12.449, -6.969, 20.66], [-19.568, -7.502, 20.66], [-8.89, -4.038, 22.758], [-11.262, -2.439, 22.758], [-13.635, -6.17, 22.758], [-16.008, -9.9, 22.758], [-16.008, -4.571, 22.758], [-18.381, -8.301, 22.758], [-11.262, -5.104, 22.758], [-13.635, -3.505, 22.758], [-16.008, -7.236, 22.758], [-18.381, -10.966, 22.758], [-18.381, -5.637, 22.758], [-20.754, -9.367, 22.758]]}, "structure_relaxed_by_DFT": {"cell_angstrom": [[-4.746, 3.197, 0.0], [-9.492, -9.592, 0.0], [0.0, 0.0, 28.258]], "elements": ["O", "O", "O", "O", "O", "Sn", "Sn", "Sn", "Sn", "Sn", "O", "O", "O", "O", "O", "O", "O", "O", "O", "O", "Sn", "Sn", "Sn", "Sn", "Sn", "O", "O", "O", "O", "O", "O", "O", "O", "O", "O", "Sn", "Sn", "Sn", "Sn", "Sn", "O", "O", "O", "O", "O", "O", "O", "O", "O", "O", "Sn", "Sn", "Sn", "Sn", "Sn", "O", "O", "O", "O", "O", "Pd", "Pd", "Pd", "Pd", "Pd", "Pd", "Cu", "Cu", "Cu", "Cu", "Cu", "Cu", "Pd", "Pd", "Pd", "Pd", "Pd", "Pd", "Cu", "Cu", "Cu", "Cu", "Cu", "Cu", "Pd", "Pd", "Pd", "Pd", "Pd", "Pd", "Cu", "Cu", "Cu", "Cu", "Cu", "Cu", "Pd", "Pd", "Pd", "Pd", "Pd", "Pd", "Cu", "Cu", "Cu", "Cu", "Cu", "Cu"], "positions_angstrom": [[-8.82, -7.993, 5.5], [-8.82, -1.598, 5.5], [-8.82, -4.796, 5.5], [-4.074, 1.599, 5.5], [-4.074, -1.598, 5.5], [-9.429, -6.394, 6.531], [-4.683, -3.197, 6.531], [-9.429, -3.197, 6.531], [-14.175, -6.394, 6.531], [-4.683, 0.0, 6.531], [-10.537, -4.796, 7.392], [-5.791, -1.598, 7.392], [-5.791, -4.796, 7.392], [-10.537, -7.993, 7.392], [-5.791, 1.599, 7.392], [-12.835, -6.395, 8.046], [-8.089, -3.197, 8.046], [-8.089, -6.395, 8.046], [-3.343, 0.0, 8.046], [-3.343, -3.197, 8.046], [-11.866, -4.796, 8.936], [-7.12, -1.599, 8.936], [-7.12, -4.796, 8.936], [-2.374, 1.599, 8.936], [-2.374, -1.599, 8.936], [-10.943, -6.395, 9.857], [-6.197, -3.197, 9.857], [-10.943, -3.197, 9.857], [-1.451, 0.0, 9.857], [-6.197, 0.0, 9.857], [-8.551, -7.994, 10.416], [-8.543, -1.598, 10.427], [-8.556, -4.792, 10.414], [-3.808, 1.595, 10.431], [-3.804, -1.596, 10.42], [-9.489, -6.386, 11.309], [-4.746, -3.196, 11.339], [-9.504, -3.202, 11.328], [-0.023, 0.0, 11.313], [-4.774, -0.002, 11.317], [-10.487, -4.816, 12.195], [-5.734, -1.584, 12.179], [-5.74, -4.806, 12.15], [-10.488, -7.976, 12.142], [-5.709, 1.6, 12.255], [-12.901, -6.372, 12.844], [-8.129, -3.211, 12.864], [-8.145, -6.38, 12.882], [-3.391, -0.023, 12.858], [-3.332, -3.185, 12.868], [-11.86, -4.777, 13.715], [-7.096, -1.618, 13.709], [-7.052, -4.788, 13.718], [-11.888, -8.0, 13.594], [-2.339, -1.581, 13.795], [-11.023, -6.466, 14.615], [-5.916, -3.195, 14.355], [-5.987, -6.402, 14.474], [-1.256, 0.149, 14.515], [-6.095, -0.046, 14.707], [-14.682, -2.752, 16.38], [-12.412, -4.29, 16.314], [-14.691, -8.105, 16.342], [-17.185, -11.766, 16.294], [-17.146, -6.496, 16.216], [-19.549, -10.209, 16.312], [-9.958, -3.324, 16.217], [-12.445, -1.586, 16.31], [-14.639, -5.498, 16.129], [-17.179, -9.116, 16.265], [-12.389, -6.914, 16.236], [-19.465, -7.544, 16.226], [-9.009, -4.248, 18.388], [-11.342, -2.654, 18.372], [-13.73, -6.41, 18.351], [-16.09, -10.116, 18.366], [-16.076, -4.817, 18.321], [-18.479, -8.52, 18.365], [-11.377, -5.375, 18.402], [-13.727, -3.781, 18.44], [-16.12, -7.489, 18.378], [-18.493, -11.186, 18.387], [-18.439, -5.917, 18.393], [-20.866, -9.617, 18.402], [-14.743, -2.69, 20.49], [-12.37, -4.289, 20.49], [-14.743, -8.02, 20.49], [-17.116, -11.75, 20.49], [-17.116, -6.421, 20.49], [-19.489, -10.151, 20.49], [-9.997, -3.223, 20.49], [-12.37, -1.625, 20.49], [-14.743, -5.355, 20.49], [-17.116, -9.085, 20.49], [-12.37, -6.954, 20.49], [-19.489, -7.487, 20.49], [-8.811, -4.023, 22.587], [-11.184, -2.424, 22.587], [-13.557, -6.154, 22.587], [-15.93, -9.885, 22.587], [-15.93, -4.556, 22.587], [-18.303, -8.286, 22.587], [-11.184, -5.089, 22.587], [-13.557, -3.49, 22.587], [-15.93, -7.22, 22.587], [-18.303, -10.951, 22.587], [-18.303, -5.622, 22.587], [-20.676, -9.352, 22.587]]}, "notes_on_the_results": {"known_limit": "The size of a negative barrier is unsure. Such a value says only that this method finds no barrier, with r²SCAN+rVV10's Fermi level above even HSE06's bulk conduction edge. Electrons can then enter the ceramic and bend its bands over 1 to 3 nm, so the value depends on the depth at which it's read, which here is the middle of a thin slab. On TiO₂ and titanates, and less so on NaTaO₃ and WO₃, a negative value may come more from the line-up than from bending, as it depends on which atoms place the edge. Which atoms place the edge correctly wasn't established."}, "run_times": ["search of a film's placings with PET-MAD (108 atoms): 111 s on 16 vCPUs (AMD EPYC).", "r²SCAN+rVV10 relaxation of a slab, 5 runs (48 to 108 atoms): 37 to 426 s each on 16 vCPUs (AMD EPYC).", "r²SCAN+rVV10 levels of a slab (108 atoms): 127 s on 16 vCPUs (Intel Xeon)."]}